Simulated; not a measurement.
{"material": "amorphous Ba₀.₉Al₀.₁O₁.₀₅ on 4H-SiC", "family": "amorphous insulators on GaN and silicon carbide", "design": {"channel": "4H-SiC", "host": "Ba", "guest": "Al", "share": 0.1, "nitrogen": 0}, "what": "one cell of amorphous Ba₀.₉Al₀.₁O₁.₀₅", "formula": "Al4Ba40O46", "method": "Quenched from the melt with the learned potential PET-MAD, which also gave the vibrations, and relaxed with its cell in r²SCAN (our DFT code). The gap with vibrations is from one snapshot, so its difference from the gap at rest is noisy. A gap is at Γ. It passes over one filled level for every 20 anions, and up to as many empty ones that are spread over fewer than ten atoms. Our DFT code is version 0.2.0, and VASP is version 6.6.1, in our patched build r10. PET-MAD gives forces in two ways, as the gradient of its energy and by a quicker direct prediction, which needn't agree with it. This cell was quenched with the gradient, and the glasses in the method's own check against measurements with the direct forces. The optical permittivity is from r²SCAN in VASP.", "check_against_measurements": {"summary": "Barriers for holes were compared with 18 photoemission values from three groups, mostly of simple oxides on GaN. A change of insulator within one group's values was 0.63 eV off, against 1.03 eV for predicting no change, but among the metal oxides alone it was hardly better than predicting no change. Barriers for electrons failed the same check (1.6 eV off, no better than no change), and oxynitrides, the interface's own dipole and the other properties are unchecked.", "properties": {"barrier for holes": {"bar": "missed, with an error in a change of 0.63 eV, where 0.5 was allowed and predicting no change gives 1.03", "least_change_taken_as_resolved": "0.65 eV"}}, "failed": {"barrier for electrons": "an error in a change of 1.63 eV, against a bar of 0.50 and 1.60 for predicting no change"}}, "known_limit": "Against 12 measured cases on GaN and SiC, ten of this method's conduction edges were within about 0.8 eV, as often high as low. MgO's was about 3 eV too low, and that of an oxide of Al and Ti 1.5 eV too high. So a change in the barrier for electrons between insulators was no better than predicting none.", "caveats": ["By our own rule, a cell is partly crystallised if its cations' strongest Bragg peak is over half a perfect crystal's. Glassy ones have 0.15 to 0.4 of it, and some lie between.", "The hybrid's gaps of these glasses can miss those of real films by about 2 eV either way. Silica's is 9.9 eV against a measured 8.9 (Afanas'ev and Stesmans, 2000), and MgO's barriers on GaN are 2.3 eV for holes and 0.1 for electrons, against a measured 1.2 and 2.8 (Supardan and colleagues, 2019)."], "quench_ps": 13.8, "partly_crystallised": false, "density_g_cm3": 5.22, "optical_permittivity_zz": 3.59, "gap_ev": {"r2scan": 2.579, "hse06": 3.453, "dielectric_dependent_pbe0": 4.406, "dielectric_dependent_pbe0_with_vibrations": 4.244}, "cations": {"Al": {"anions_around": 4.0, "median_bond_angstrom": 1.783}, "Ba": {"anions_around": 5.125, "median_bond_angstrom": 2.679}}, "largest_force_left_ev_angstrom": 0.051, "structure_from_learned_potential": {"lattice_angstrom": [[12.598, 0.0, 0.0], [0.0, 12.598, 0.0], [0.0, 0.0, 12.598]], "sites_fractional": [["Ba", 0.1211, 0.2827, 0.3937], ["Ba", 0.42, 0.9935, 0.6982], ["Ba", 0.8419, 0.2498, 0.8897], ["O", 0.5347, 0.908, 0.4083], ["O", 0.8986, 0.5378, 0.2517], ["O", 0.5583, 0.5908, 0.9138], ["O", 0.359, 0.0442, 0.2127], ["O", 0.0433, 0.2732, 0.8866], ["Al", 0.6838, 0.422, 0.6434], ["O", 0.0157, 0.0364, 0.1637], ["Ba", 0.4445, 0.5688, 0.7307], ["O", 0.2903, 0.9589, 0.5103], ["O", 0.5611, 0.3749, 0.6945], ["O", 0.0849, 0.6852, 0.7921], ["Ba", 0.2591, 0.4318, 0.0496], ["O", 0.037, 0.8788, 0.6178], ["O", 0.1596, 0.3114, 0.1945], ["O", 0.0178, 0.805, 0.2091], ["O", 0.6372, 0.2144, 0.9431], ["Ba", 0.9976, 0.3046, 0.6755], ["O", 0.8967, 0.296, 0.3499], ["O", 0.7003, 0.4199, 0.5009], ["Ba", 0.3254, 0.4977, 0.3556], ["Ba", 0.7668, 0.9153, 0.9441], ["Ba", 0.038, 0.0489, 0.9064], ["O", 0.8063, 0.2634, 0.094], ["O", 0.7172, 0.8196, 0.5204], ["Ba", 0.5492, 0.6012, 0.1309], ["Ba", 0.5018, 0.3709, 0.9075], ["Ba", 0.0832, 0.6111, 0.2531], ["O", 0.6643, 0.6092, 0.298], ["Ba", 0.3836, 0.334, 0.5885], ["O", 0.7309, 0.0277, 0.4046], ["Al", 0.6517, 0.9403, 0.4815], ["Ba", 0.8638, 0.9818, 0.6322], ["O", 0.259, 0.8201, 0.9907], ["Al", 0.6682, 0.2475, 0.0769], ["Ba", 0.3084, 0.8468, 0.1829], ["O", 0.4083, 0.5584, 0.5273], ["Ba", 0.6112, 0.6096, 0.4842], ["O", 0.6147, 0.144, 0.156], ["Ba", 0.7429, 0.5761, 0.8636], ["O", 0.9491, 0.1448, 0.5627], ["O", 0.1987, 0.0361, 0.7838], ["O", 0.8159, 0.9117, 0.1706], ["Ba", 0.4082, 0.0755, 0.4005], ["Ba", 0.8257, 0.7365, 0.3092], ["O", 0.7823, 0.7608, 0.8168], ["O", 0.3504, 0.2421, 0.0197], ["O", 0.1928, 0.2675, 0.6189], ["Ba", 0.979, 0.38, 0.132], ["Ba", 0.1128, 0.4936, 0.8288], ["O", 0.3592, 0.283, 0.3969], ["Ba", 0.2541, 0.2341, 0.8249], ["Ba", 0.445, 0.7779, 0.9287], ["Ba", 0.927, 0.7055, 0.6663], ["O", 0.0073, 0.5058, 0.6433], ["Ba", 0.4433, 0.2788, 0.2051], ["O", 0.6171, 0.0056, 0.6041], ["Ba", 0.6094, 0.9419, 0.2223], ["O", 0.2341, 0.7194, 0.3698], ["O", 0.4032, 0.7735, 0.7004], ["Ba", 0.8431, 0.1156, 0.2401], ["Ba", 0.7794, 0.2176, 0.4885], ["Ba", 0.7352, 0.4231, 0.2681], ["O", 0.8521, 0.0606, 0.8233], ["Ba", 0.387, 0.784, 0.4856], ["O", 0.6878, 0.5617, 0.676], ["Ba", 0.6268, 0.8076, 0.7047], ["Ba", 0.4773, 0.0806, 0.9877], ["Ba", 0.6327, 0.1675, 0.7405], ["O", 0.0834, 0.5312, 0.0387], ["Ba", 0.1992, 0.1337, 0.1296], ["Ba", 0.0789, 0.7315, 0.9924], ["O", 0.3932, 0.4926, 0.1747], ["O", 0.9839, 0.6861, 0.449], ["O", 0.3121, 0.4474, 0.8252], ["O", 0.4934, 0.8061, 0.1235], ["Ba", 0.157, 0.5994, 0.552], ["O", 0.1238, 0.4731, 0.4096], ["O", 0.5516, 0.9393, 0.8569], ["O", 0.6053, 0.3701, 0.1062], ["Ba", 0.1431, 0.0689, 0.595], ["Ba", 0.2023, 0.8343, 0.7511], ["Al", 0.9555, 0.9106, 0.1389], ["O", 0.4411, 0.1725, 0.7789], ["Ba", 0.0868, 0.8539, 0.4116], ["O", 0.9601, 0.8922, 0.9997], ["O", 0.7798, 0.3352, 0.7014], ["Ba", 0.9126, 0.4892, 0.4593]]}, "structure_after_r2scan": {"lattice_angstrom": [[12.54, -0.258, 0.133], [-0.258, 12.667, 0.219], [0.133, 0.219, 12.703]], "sites_fractional": [["Ba", 0.1572, 0.2882, 0.3984], ["Ba", 0.4071, 0.0089, 0.6945], ["Ba", 0.8484, 0.243, 0.8903], ["O", 0.5275, 0.9337, 0.4113], ["O", 0.8825, 0.5449, 0.274], ["O", 0.5459, 0.6115, 0.906], ["O", 0.3524, 0.0453, 0.2024], ["O", 0.0505, 0.2538, 0.8625], ["Al", 0.6998, 0.4152, 0.6408], ["O", 0.0064, 0.0369, 0.137], ["Ba", 0.4184, 0.5766, 0.7417], ["O", 0.2834, 0.9585, 0.5019], ["O", 0.5841, 0.4404, 0.7196], ["O", 0.0827, 0.6736, 0.802], ["Ba", 0.251, 0.4304, 0.0537], ["O", 0.0405, 0.8746, 0.6224], ["O", 0.1588, 0.2978, 0.1945], ["O", 0.0108, 0.8127, 0.2184], ["O", 0.635, 0.2228, 0.949], ["Ba", 0.0096, 0.2908, 0.665], ["O", 0.875, 0.2979, 0.3481], ["O", 0.6717, 0.393, 0.5051], ["Ba", 0.3406, 0.5279, 0.3488], ["Ba", 0.7639, 0.8967, 0.9455], ["Ba", 0.0379, 0.0395, 0.9049], ["O", 0.8125, 0.2648, 0.088], ["O", 0.6869, 0.8118, 0.5149], ["Ba", 0.5573, 0.6093, 0.1256], ["Ba", 0.5058, 0.3773, 0.9107], ["Ba", 0.074, 0.6205, 0.2631], ["O", 0.6388, 0.6085, 0.3129], ["Ba", 0.4166, 0.3398, 0.5769], ["O", 0.7422, 0.0171, 0.3969], ["Al", 0.6503, 0.9432, 0.4792], ["Ba", 0.8649, 0.9687, 0.6395], ["O", 0.2541, 0.8109, 0.9971], ["Al", 0.6722, 0.2563, 0.0792], ["Ba", 0.3065, 0.8444, 0.1842], ["O", 0.4029, 0.5619, 0.5372], ["Ba", 0.6121, 0.6047, 0.5054], ["O", 0.6136, 0.1536, 0.1637], ["Ba", 0.722, 0.5728, 0.8376], ["O", 0.9568, 0.1301, 0.5608], ["O", 0.2113, 0.0319, 0.7845], ["O", 0.8082, 0.9055, 0.1685], ["Ba", 0.3997, 0.0822, 0.3868], ["Ba", 0.8169, 0.7361, 0.321], ["O", 0.7733, 0.7608, 0.7993], ["O", 0.3583, 0.2409, 0.0089], ["O", 0.2095, 0.2652, 0.6068], ["Ba", 0.9683, 0.3799, 0.1698], ["Ba", 0.0957, 0.4815, 0.8399], ["O", 0.3675, 0.2982, 0.3867], ["Ba", 0.2639, 0.2385, 0.8145], ["Ba", 0.439, 0.7905, 0.9303], ["Ba", 0.9301, 0.6893, 0.6657], ["O", 0.0244, 0.4909, 0.6461], ["Ba", 0.4409, 0.2925, 0.1981], ["O", 0.6359, 0.0087, 0.6017], ["Ba", 0.6135, 0.9461, 0.2253], ["O", 0.2455, 0.7222, 0.3643], ["O", 0.398, 0.7818, 0.7011], ["Ba", 0.8465, 0.1159, 0.2367], ["Ba", 0.7759, 0.2008, 0.4954], ["Ba", 0.7144, 0.4233, 0.2893], ["O", 0.8475, 0.0508, 0.8296], ["Ba", 0.3926, 0.7929, 0.4891], ["O", 0.7677, 0.543, 0.6359], ["Ba", 0.6119, 0.8256, 0.7078], ["Ba", 0.477, 0.0803, 0.0123], ["Ba", 0.6376, 0.1459, 0.7568], ["O", 0.0773, 0.5247, 0.0576], ["Ba", 0.1936, 0.1324, 0.1177], ["Ba", 0.0723, 0.7201, 0.9977], ["O", 0.3987, 0.4946, 0.1652], ["O", 0.9874, 0.6806, 0.4564], ["O", 0.2954, 0.4474, 0.841], ["O", 0.4971, 0.8158, 0.1191], ["Ba", 0.1683, 0.5891, 0.551], ["O", 0.1354, 0.4768, 0.3998], ["O", 0.5423, 0.9637, 0.8507], ["O", 0.6157, 0.3799, 0.1048], ["Ba", 0.1463, 0.0656, 0.5974], ["Ba", 0.1971, 0.8283, 0.7544], ["Al", 0.9483, 0.9062, 0.1354], ["O", 0.4487, 0.1976, 0.7271], ["Ba", 0.0917, 0.8511, 0.4189], ["O", 0.9528, 0.875, 0.9999], ["O", 0.7766, 0.31, 0.6909], ["Ba", 0.9099, 0.4807, 0.4733]]}, "run_times": ["r²SCAN and HSE06 on the channel's crystal in our DFT code (8 atoms): 8 s on 16 vCPUs (Intel Xeon).", "melt and quench of the insulator on the channel with PET-MAD, 10 runs (264 atoms): 1,151 to 4,107 s each on 16 vCPUs (AMD EPYC).", "r²SCAN relaxation of the stack in our DFT code, 10 runs (360 atoms): 385 to 1,014 s each on 16 vCPUs (AMD EPYC, Intel Xeon).", "melt, quench and vibrations of the glass with PET-MAD, on its energy's gradient, 6 runs (90 atoms): 2,786 to 3,396 s each on 4 vCPUs (AMD EPYC).", "r²SCAN relaxation of the glass in our DFT code, 6 runs (90 atoms): 159 to 559 s each on 16 vCPUs (AMD EPYC).", "levels of the glass in our DFT code, once with HSE06 and twice with dielectric-dependent PBE0, 6 runs (90 atoms): 265 to 442 s each on 16 vCPUs (AMD EPYC)."]}